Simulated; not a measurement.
{"formula": "DyAlGe", "space_group": "Cmcm", "property": "optical response and colour of a metal", "method": {"name": "r²SCAN", "program": "our DFT code", "known_error": "In our tests on 21 metals, its reflectance near 633 nm missed the measured one by 4 percentage points in the median, but by 19 to 28 in copper, TiN and AuAl₂, and in an earlier test by 38 in VN."}, "notes": ["The spectrum is that of independent particles, without local fields or spin–orbit coupling. The free electrons' damping isn't calculated, but taken as 0.1 eV. The transitions between bands are smeared by 0.1 eV, and their lifetimes, which would smooth peaks and dips, are left out.", "A reflectance is a flat surface's at normal incidence, and the colour is that of its mirror reflection in daylight. They and ε are means over polarisations. The film is free-standing and has that mean ε, and the sunlight is AM1.5G. The sphere is far smaller than the wavelength, and a value for a range is a mean over photon energy. The dip is the lowest clear local minimum from 390 to 750 nm, and its place is only rough.", "The 4f electrons of Dy are held in the core, so every transition from or to them is missing.", "The lowest plasmon is taken as the first energy at which ε₁ rises through zero with an ε₂ under 2, or under 5 if that zero is sharp. The strongest peak of energy loss can lie far higher. Over 8 eV ε₁ often grazes zero, so the plasmon can be many eV wide, and another zero could have counted. Its energy hasn't been tested against measurement.", "The remaining notes are on the crystal's structure and ground state.", "Dy is calculated as trivalent, with its 4f electrons held in the core, so their moment and levels are left out. Its PAW file is pslibrary's, regenerated with an added f projector that was set by agreement with VASP."], "caution": "The crystal's structure or ground state is in some doubt; see the notes after the results.", "values": {"unscreened_plasma_energy_of_free_electrons_eV": 4.22, "least_unscreened_plasma_energy_over_polarisations_eV": 3.37, "polarisation_of_plasmon_and_onset": "along a", "lowest_plasmon_eV": 15.61, "interband_onset_eV": null, "reflectance_percent": {"450 nm": 53, "550 nm": 51, "633 nm": 54, "650 nm": 54}, "permittivity_at_633_nm": {"ε1": 4.5, "ε2": 24}, "dip_in_reflectance": {"wavelength_nm": 520, "reflectance_percent": 51}, "interband_ε2": {"0.5 eV": 21, "0.75 eV": 21, "1 eV": 29, "1.25 eV": 25, "1.5 eV": 22, "2 eV": 23, "3 eV": 18, "5 eV": 10}, "colour_CIELAB": {"L*": 77, "a*": 2, "b*": -1, "C*": 2}, "sunlight_absorbed_by_an_opaque_piece_percent": 45, "daylight_through_a_10_nm_film_percent": 21, "width_of_hyperbolic_range_eV": 0.0, "absorption_of_a_small_sphere_in_water_um2_per_um3": {"400 to 700 nm": 11, "700 to 1350 nm": 4.4}, "mean_interband_ε2_from_800_to_2500_nm": 24}, "structure": {"cell": {"a": 4.031, "b": 10.427, "c": 5.734}, "sites": [["Dy", "4c", 0, 0.3106, 0.25], ["Al", "4a", 0, 0, 0], ["Ge", "4c", 0, 0.6061, 0.25]], "relaxed_in": "r²SCAN", "starting_structure": "a calculated one from the Materials Project"}, "ground_state": {"method": "r²SCAN", "program": "our DFT code", "energy_above_hull_meV_per_atom": 0, "magnetic_order_without_4f_moments": "none"}, "notes_on_the_results": {"notes": ["The free electrons' plasma energy is 4.22 eV (4.9 along a, 3.4 along b and 4.3 along c). The plasmon is given for light polarised along a, where the crystal conducts best. That polarisation's ε₁ first rises through zero at 0.81 eV, but with an ε₂ of 33 that is too damped to count as a plasmon. The lowest zero that is sharp, or has little loss, is the plasmon at 15.61 eV.", "Up to 8 eV, the mean ε₂ of the transitions between bands has local peaks of 29 at 1.0 eV and 25 at 1.8 eV. For light polarised along a, the ε₂ of the transitions between bands is already over 1 at 0.3 eV, the lowest energy that is looked at, so no onset is given. A clear window, in which it stays under 1 just above the plasmon, is looked for only where the plasmon lies under 5 eV.", "At 633 nm, by axis, ε is −2.5 + 24i along a, 9.9 + 19i along b and 5.9 + 28i along c. Depending on the polarisation, it reflects 58% along a, 48% along b and 56% along c, a contrast of 10 points.", "The absorption of a small sphere of it in water has no strong, clear peak between 0.5 and 5 eV, but rises to 51 μm² per μm³ by 5 eV. The sphere's plasmon needs ε₁ near −3.5 and a small ε₂.", "From 2.66 eV to 3.62 eV, ε₁ is negative for one polarisation and positive for another, and that is the widest of several such stretches. But to count as hyperbolic it has to be larger in size than ε₂ in both, and no such range is 0.05 eV wide. Within that stretch it comes nearest at 3.05 eV, where ε is 2.5 + 19i along a, 3.3 + 19i along b and −3.0 + 17i along c.", "The remaining notes are on the crystal's structure and ground state.", "Learned potentials relaxed some other structures of this formula and put them higher, and DFT didn't calculate them, so one may still be lower."]}, "run_times": {"this_property": ["Our DFT code, r²SCAN single point with independent-particle optics (6 atoms, 540 k-points, 46 empty bands): 13 min on 4 vCPUs (AMD EPYC)."]}}